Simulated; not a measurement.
{"formula": "YCuGe", "space_group": "P6_3/mmc", "property": "Bader charges", "method": {"name": "r²SCAN, with Bader's analysis of the density", "program": "our DFT code", "known_error": "In our tests on over 100 crystals, our DFT code's and VASP's mean charges of an element differed by 0.01 e in the median, and by about 0.3 e at most, in perchlorates, where our DFT code's match a calculation with all the electrons."}, "notes": ["A Bader charge is not an oxidation state: in a salt it's usually smaller, and in an alloy it also counts how the atoms share the space.", "Our own script averages the atoms' charges, and gives any maximum of the density on a bond between two like atoms of a non-metal or metalloid to those atoms.", "Electrons between the atoms, as in an electride, count as an atom's unless the density has a maximum there."], "caution": "The crystal's structure or ground state is in some doubt; see the notes after the results.", "values": {"mean_charges_e": {"Y": 1.74, "Cu": -0.5, "Ge": -1.24}, "mean_basin_volumes_Å3": {"Y": 15.6, "Cu": 17.1, "Ge": 24.7}}, "structure": {"cell": {"a": 4.181, "c": 7.581}, "sites": [["Y", "2a", 0, 0, 0], ["Cu", "2c", "1/3", "2/3", 0.25], ["Ge", "2d", "1/3", "2/3", 0.75]], "relaxed_in": "r²SCAN", "starting_structure": "a calculated one from the Open Quantum Materials Database"}, "ground_state": {"method": "r²SCAN", "program": "our DFT code", "energy_above_hull_meV_per_atom": 0, "magnetic_order": "none"}, "notes_on_the_results": {"notes": ["The remaining notes are on the crystal's structure and ground state.", "The crystal's relaxation began in space group Pnma with 12 atoms in the primitive cell, and ended within 0.03 Å of the higher symmetry of space group P6_3/mmc.", "Learned potentials relaxed some other structures of this formula and put them higher, and DFT didn't calculate them, so one may still be lower."]}, "run_times": {"this_property": ["Our DFT code, r²SCAN single point with Bader charges (6 atoms, 1,008 k-points): 29 s on 4 vCPUs (Intel Xeon)."]}}